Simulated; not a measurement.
{"formula": "Cu2CoFe3(PO4)6", "space_group": "R3", "property": "refractive index and optical absorption", "method": {"name": "r²SCAN+U by independent particles, moved to HSE06's gap, without excitons, local fields, phonons or spin–orbit coupling", "program": "dft", "known_error": "We have no test on magnets, and in our tests on 54 other crystals with direct gaps over 1.2 eV, it missed the refractive index measured below the gap by 3% on average."}, "notes": ["HSE06 can hold up moments and open a false gap in a compound that is really a metal, as many with one d electron or a mixed valence are.", "The onsets share the error of HSE06's gap. In our tests on 44 magnetic insulators of 3d metals, HSE06 missed the measured gap, mostly an edge of absorption, by 0.7 eV on average, and was usually too wide.", "Coordinates of k are in the reciprocal axes of the conventional cell.", "The remaining notes are on the crystal's structure and ground state.", "r²SCAN binds monovalent Cu in oxides too weakly against divalent Cu and the metal, by about 0.1 eV for each Cu atom in our test against measurement. So it makes Cu₂O unstable against CuO and Cu, though the real one is stable.", "r²SCAN+U can choose the wrong magnetic order, or give one to a crystal that really has none."], "caution": "Some of these results are doubtful; see the notes after them.", "structure": {"cell": {"a": 8.53, "c": 20.216}, "sites": [["Cu", "3a", 0, 0, 0.0005], ["Cu", "3a", 0, 0, 0.4992], ["Co", "3a", 0, 0, 0.1441], ["Fe", "3a", 0, 0, 0.3543], ["Fe", "3a", 0, 0, 0.6443], ["Fe", "3a", 0, 0, 0.855], ["P", "9b", 0.0003, 0.7036, 0.2488], ["P", "9b", 0.0002, 0.2978, 0.7498], ["O", "9b", 0.0099, 0.2036, 0.8117], ["O", "9b", 0.0135, 0.8092, 0.3106], ["O", "9b", -0.0094, 0.1939, 0.6879], ["O", "9b", -0.0111, 0.7957, 0.1864], ["O", "9b", 0.0127, 0.1775, 0.426], ["O", "9b", 0.0142, 0.8352, 0.9262], ["O", "9b", 0.1689, 0.6805, 0.2389], ["O", "9b", 0.1687, 0.4895, 0.7404]], "relaxed_in": "r²SCAN+U (U = 2.3 eV on Co and 2.5 eV on Fe)", "starting_structure": "a calculated one from the Materials Project"}, "values": {"refractive_index_at_long_wavelengths": 2.72, "electronic_permittivity": 7.38, "refractive_index_at_589_nm": 1.37, "refractive_index_at_589_nm_by_polarisation": {"across c": 1.31, "along c": 1.47}, "birefringence_at_long_wavelengths": 0.208, "birefringence_at_589_nm": 0.159, "abbe_number": null, "onset_of_direct_absorption_at_1_per_μm_eV": 1.1, "onset_above_band_gap_eV": 0.04, "onset_of_direct_absorption_at_10_per_μm_eV": 1.17, "direct_absorption_at_589_nm_per_μm": 18, "efficiency_of_an_ideal_solar_cell_0.5_μm_thick_by_direct_absorption_percent": 31.3}, "ground_state": {"method": "r²SCAN+U", "program": "dft", "energy_above_hull_meV_per_atom": 83, "magnetic_order": "ferrimagnetic", "kind_of_order_is_decided_in_this_method": false}, "notes_on_the_results": {"notes": ["Every transition is moved up by 0.68 eV, which makes the least direct gap 1.10 eV, as in HSE06. The band gap in HSE06 is 1.06 eV, and without a phonon or the flip of a spin nothing is absorbed between the two.", "The transition across r²SCAN+U's least direct gap, at the zone-boundary point k = (0.5, 0, 0.5), is weak: its Kane energy 2|p|²/m is 0.09 eV, as a mean over polarisations (0.01 across c and 0.27 along c). No transition at that point up to 3.0 eV higher has a mean Kane energy of 1 eV. But absorption is strong just above that gap, so the transition across the least direct gap doesn't describe the edge.", "The polarisations' onsets lie close together: their spread, from where one reaches 1 per μm to where all do, is 0.04 eV.", "Up to 8 eV, the mean ε₂, smoothed by 0.1 eV, has 5 peaks, of which the lowest in energy and the most prominent are 15 at 1.3 eV, 3.8 at 2.8 eV, 2.3 at 4.2 eV and 2.0 at 5.2 eV.", "Light of 589 nm lies above the direct gap, so the index there is the real part of a complex one, which we haven't tested and which can change fast with the wavelength. The mean index rises by 0.5423 from 656 to 486 nm, for an Abbe number of 0.7, which doesn't count, since the crystal absorbs at or near those wavelengths.", "Sunlight (AM1.5G) offers 45.1 mA/cm² above the band gap of 1.06 eV, of which a film 500 nm thick on a mirror, with no reflection at its front, absorbs 44.1. With only the radiative loss of a perfect absorber with that gap, a film's efficiency would be 31.3%. That is as uncertain as the absorption near the edge.", "The shift exceeds the gap that it corrects, so the strength of the absorption near the edge is uncertain. Where that absorption is strong, the index is uncertain too, even at long wavelengths. In a magnet one shift for all transitions is crude, and those within an ion's own shell, which colour many such crystals, are missing.", "The remaining notes are on the crystal's structure and ground state.", "The crystal has moments on Cu, which has no U, and in our tests on such compounds the gap in r²SCAN+U was typically a third of HSE06's."]}, "run_times": {"this_property": ["HSE06 single point with band energies (36 atoms, 16 k-points, bands at 4 k-points, spin-polarised): 2.5 min on 16 vCPUs (AMD EPYC).", "r²SCAN+U single point with independent-particle optics (36 atoms, 128 k-points, 256 bands, k·p interpolation between the k-points, spin-polarised): 2.5 min on 16 vCPUs (AMD EPYC).", "r²SCAN+U single point with independent-particle optics (36 atoms, 128 k-points, 1 k-point for the optics, 61 empty bands, spin-polarised): 3.0 min on 16 vCPUs (Intel Xeon).", "Together these used 2.1 vCPU-hours."]}}